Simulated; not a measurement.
{"series": "Crystals of M(C8H10O2)(CO)3 (C8H10O2 is COc1cccc(OC)c1)", "what_changes": "the metal M, or the crystal's form", "about": "These values are gathered from the members' own records, and the series may have further members that aren't given here. A pair of members is compared in the methods that have both. The methods disagree on it if two put it in opposite orders, each by more than any stated margin, and it's otherwise too close to tell if one is within that margin. Signs are counted likewise. A percentage is null where the mean size is within the margin. Agreement between methods doesn't show that they're right.", "quantities": [{"quantity": "the static energy of sublimation, in kJ/mol", "methods_and_checks": ["Plane-wave PAW DFT in VASP 6.6.1, at 520 eV, without spin–orbit coupling. rev-vdW-DF2 relaxed the crystal, with its cell and in its starting symmetry unless a mode at Γ proved clearly unstable, and the free molecule. r²SCAN-D4, r²SCAN+rVV10 and, in all but the dearest crystals, PBE0-D4 are single points on those structures. The compound is taken to stay this crystal and to evaporate whole: melting, other crystal forms, the loss of a ligand and decomposition weren't calculated, so a value doesn't show that it can be sublimed. In a check against measurements, rev-vdW-DF2 met our marks for enthalpies and temperatures, but missed our mark for changes between like compounds. They're mostly halides, carbonyls, cyclopentadienyls and β-diketonates, with no amide or alkoxide. Some vibrations, single points and gases' shapes were redone after its first scores. On 69 measured crystals the enthalpy's mean error was 13% in rev-vdW-DF2, 13% in r²SCAN-D4, 19% in r²SCAN+rVV10 and 11% in PBE0-D4, with biases of +8%, +3%, +17% and +3%. Part of that is the measurements', as two of one compound differ by 13% on average, in the 39 that have several. In rev-vdW-DF2 the change between 92 like pairs was off by 14 kJ/mol (81% of its mean size), with the right sign in 40 of the 53 changes of 10 kJ/mol or more. On 29, the kelvins at which a measured pressure is reached were off by 8%, 12%, 8% and 12%, in that order of methods, and the pressures by a mean 1.0, 1.6, 1.0 and 1.7 powers of ten. For the 16 metal-organics, hypothetical packings included, log10 of the calculated pressure over the measured one averaged +1.2, +1.9, +0.1 and +2.4, and 9 M(acac)3's entropies of sublimation were 12 to 20% too high, which r²SCAN+rVV10's high enthalpies offset. Hypothetical packings were off by 24% in 25 enthalpies and 15% in 6 temperatures, in rev-vdW-DF2. The worst temperature, ZrBr4's, was off by -44%."], "members": [{"member": "Cr(C8H10O2)(CO)3 in Pnma, COD 2203491", "note": "The relaxed volume is unusually far from the measured one.", "rev-vdW-DF2": 124.1, "r²SCAN-D4": 120.1, "r²SCAN+rVV10": 134.0, "PBE0-D4": 113.4}, {"member": "W(C8H10O2)(CO)3 in Pnma, hypothetical, packed as its analogue in COD 2203491", "rev-vdW-DF2": 132.8, "r²SCAN-D4": 128.4, "r²SCAN+rVV10": 145.3, "PBE0-D4": 123.9}], "agreement": {"margin": 2.0, "all methods": {"on_each_member's_sign": {"agree": 2, "disagree": 0}, "on_each_pair's_order": {"agree": 1, "disagree": 0}}, "r²SCAN-D4 against rev-vdW-DF2": {"on_each_member's_sign": {"agree": 2, "disagree": 0}, "on_each_pair's_order": {"agree": 1, "disagree": 0}, "mean_difference": -4.2, "mean_absolute_difference_as_percent_of_the_mean_size": 3.3, "mean_absolute_difference_in_changes_between_members_as_percent_of_their_mean_size": 4.6}, "r²SCAN+rVV10 against rev-vdW-DF2": {"on_each_member's_sign": {"agree": 2, "disagree": 0}, "on_each_pair's_order": {"agree": 1, "disagree": 0}, "mean_difference": 11.2, "mean_absolute_difference_as_percent_of_the_mean_size": 8.7, "mean_absolute_difference_in_changes_between_members_as_percent_of_their_mean_size": 29.9}, "PBE0-D4 against rev-vdW-DF2": {"on_each_member's_sign": {"agree": 2, "disagree": 0}, "on_each_pair's_order": {"agree": 1, "disagree": 0}, "mean_difference": -9.8, "mean_absolute_difference_as_percent_of_the_mean_size": 7.6, "mean_absolute_difference_in_changes_between_members_as_percent_of_their_mean_size": 20.7}}}]}